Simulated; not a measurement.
{"formula": "MgAl4", "space_group": "Immm", "property": "Bader charges", "method": {"name": "r²SCAN, with Bader's analysis of the density", "program": "our DFT code", "known_error": "In our tests on over 100 crystals, our DFT code's and VASP's mean charges of an element differed by 0.01 e in the median, and by about 0.3 e at most, in perchlorates, where our DFT code's match a calculation with all the electrons."}, "notes": ["Sites are numbered by element in the order of the structure's list, and are given only where an element's atoms differ by 0.05 e or more.", "A Bader charge is not an oxidation state: in a salt it's usually smaller, and in an alloy it also counts how the atoms share the space.", "Our own script averages the atoms' charges, and gives any maximum of the density on a bond between two like atoms of a non-metal or metalloid to those atoms.", "Electrons between the atoms, as in an electride, count as an atom's unless the density has a maximum there."], "structure": {"cell": {"a": 2.886, "b": 4.063, "c": 14.586}, "sites": [["Mg", "2a", 0, 0, 0], ["Al", "4i", 0, 0, 0.2008], ["Al", "4i", 0, 0, 0.3932]], "relaxed_in": "r²SCAN", "starting_structure": "a calculated one from the Alexandria database"}, "values": {"mean_charges_e": {"Mg": 1.5, "Al": -0.37}, "charges_of_unlike_sites_e": {"Al1": -0.11, "Al2": -0.64}, "mean_basin_volumes_Å3": {"Mg": 6.3, "Al": 19.8}}, "ground_state": {"method": "r²SCAN", "program": "our DFT code", "energy_above_hull_meV_per_atom": 32, "magnetic_order": "none"}, "run_times": {"this_property": ["Our DFT code, r²SCAN single point with Bader charges (5 atoms, 1,200 k-points): 10 s on 4 vCPUs (AMD EPYC)."]}}